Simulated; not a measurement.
{"material": "amorphous Ge₄₅Se₃₉Te₁₆", "nominal_atomic_percent": {"Ge": 45.0, "Se": 39.0, "Te": 16.0}, "how_its_cells_were_made": "A learned potential (a NEP) cooled 6 melts of about 100 atoms (starting temperature 1200 K) at 0.7 K/ps, under 0.3 GPa, and another, PET-MAD, annealed them. VASP, in r²SCAN+rVV10 without spin, then relaxed each glass's atoms and volume at 0 K. The melts were cooled under a load, which was chosen to bring six trial glasses near their measured densities. So fast a quench leaves more disorder than a real glass has, and the composition may really crystallise or unmix.", "cell": "Number 5 of 6. One cell's values scatter about the glass's.", "atoms_in_the_cell": {"Ge": 45, "Se": 39, "Te": 16}, "structure": {"method": "A learned potential's quench, last relaxed in r²SCAN+rVV10 by our DFT code.", "cubic_cell_side_angstrom": 14.186, "positions_angstrom": {"Ge": [[12.37, 7.24, 12.77], [1.52, 5.12, 11.05], [10.56, 5.38, 12.41], [12.62, 13.32, 7.97], [11.91, 0.37, 2.28], [1.3, 8.85, 8.94], [2.94, 13.82, 8.06], [3.19, 3.3, 11.33], [7.14, 1.63, 11.09], [13.29, 6.12, 5.81], [2.93, 7.29, 5.69], [10.02, 8.68, 1.18], [4.48, 0.66, 5.23], [13.33, 13.47, 4.11], [0.08, 2.09, 10.72], [9.71, 8.74, 9.33], [9.84, 13.63, 6.25], [13.2, 9.15, 1.81], [0.54, 3.61, 3.34], [11.28, 2.94, 6.2], [4.86, 9.62, 7.8], [10.88, 1.92, 11.97], [9.55, 5.98, 4.66], [5.1, 12.05, 0.02], [12.59, 5.75, 8.42], [8.64, 9.41, 6.04], [5.09, 13.61, 9.42], [4.29, 8.89, 0.86], [7.94, 0.96, 2.79], [0.53, 0.49, 7.56], [5.74, 3.32, 1.1], [8.8, 1.87, 0.31], [11.01, 12.28, 1.16], [1.84, 13.55, 1.86], [3.62, 0.86, 2.93], [1.97, 7.4, 3.14], [5.85, 2.75, 7.71], [10.93, 12.11, 11.27], [6.72, 8.2, 7.06], [0.5, 12.18, 10.8], [6.77, 3.52, 5.23], [7.41, 10.5, 2.41], [3.55, 10.58, 10.95], [10.11, 8.41, 12.89], [2.81, 5.43, 0.28]], "Se": [[6.87, 0.95, 5.2], [2.36, 6.76, 12.54], [3.75, 8.41, 9.61], [12.11, 12.19, 5.85], [1.98, 9.08, 1.29], [13.81, 4.04, 11.99], [0.81, 5.67, 1.69], [12.74, 0.48, 11.54], [1.08, 4.8, 5.48], [9.29, 0.25, 12.56], [3.18, 3.17, 13.75], [12.69, 11.39, 9.44], [11.82, 7.03, 1.18], [6.91, 0.59, 8.46], [2.22, 1.13, 11.1], [1.98, 11.68, 8.85], [10.27, 1.26, 4.65], [10.5, 7.96, 5.81], [9.46, 10.65, 7.92], [3.85, 12.78, 6.11], [8.53, 6.58, 12.88], [5.31, 14.15, 11.72], [14.14, 2.65, 8.44], [3.25, 9.72, 6.09], [11.78, 4.83, 4.35], [5.89, 11.33, 9.23], [2.64, 12.49, 14.09], [0.92, 6.22, 8.99], [5.56, 0.73, 1.5], [7.19, 3.22, 13.26], [9.22, 10.03, 11.35], [5.18, 9.67, 13.02], [11.92, 7.87, 9.64], [0.2, 1.13, 5.27], [0.89, 11.97, 3.4], [10.74, 0.48, 8.38], [5.01, 10.69, 2.4], [3.58, 2.18, 6.9], [11.1, 10.3, 2.71]], "Te": [[3.23, 3.39, 3.15], [10.04, 3.77, 10.33], [8.05, 11.59, 4.66], [7.67, 7.15, 9.25], [0.9, 9.62, 11.58], [5.43, 3.91, 10.16], [7.94, 7.91, 2.58], [5.02, 6.39, 1.39], [8.38, 12.03, 0.49], [0.0, 0.93, 0.98], [8.91, 4.29, 6.76], [13.96, 8.38, 4.38], [12.43, 11.19, 13.39], [5.47, 6.33, 5.82], [11.08, 3.38, 0.01], [8.06, 3.7, 2.69]]}}, "density": {"method": "The volume that VASP's r²SCAN+rVV10 gave after the learned potential's quench.", "known_error": "It was about 4% under the measured density in 32 chalcogenide glasses and films.", "g_per_cm3": 4.88}, "thermal_conductivity": {"method": "Calculated by the harmonic theory of Allen and Feldman, in r²SCAN+rVV10 without spin, by our plane-wave PAW DFT code. That relaxed the cell's atoms again at its volume, to 0.003 eV/Å, and found its force constants by perturbation theory, at 300 eV and Γ. They were interpolated to 4×4×4 wavevectors, with the long-ranged forces of the Born charges. A mode's diffusivity sums its couplings to the others by the heat flux, and we gave that sum's delta function a Gaussian's standard deviation of 0.38 meV, which is four spacings of the lower half of the modes. The modes have Bose–Einstein statistics, and the structure is frozen at every temperature. Anharmonicity, the long free paths of sound waves, any electrons' heat and a film's interfaces are left out.", "known_error": "It usually reads low, and it failed its check on changes. For about 35 chalcogenide glasses and films at room temperature, it gave a median of about 0.75 of the measured value, and 0.6 to 1.15 for eight in ten. Most bulk selenides read about 0.7, as did Ge₂Sb₂Te₅, the best-measured film, while one laboratory's films and two Te-rich glasses mostly read high. It followed the changes among bulk Ge–Ga–Se glasses, but among like tellurides it did worse than assuming none. Other temperatures are unchecked, and many such glasses soften or crystallise below 600 K.", "at_300_k_w_per_m_k": 0.176, "along_x_y_and_z_at_300_k_w_per_m_k": [0.177, 0.162, 0.188], "by_temperature_w_per_m_k": {"100 K": 0.157, "150 K": 0.168, "200 K": 0.172, "250 K": 0.175, "300 K": 0.176, "400 K": 0.177, "500 K": 0.178, "600 K": 0.178}}, "dielectric_response": {"method": "Perturbation theory in r²SCAN+rVV10 by our DFT code, on one shifted k-point, with the ions' part from the harmonic modes at Γ. One soft mode can dominate that part in a cell.", "known_error": "These weren't checked against measurements, and defect levels in a quenched cell's gap can inflate them. In 99 chalcogenide cells the electronic constant was a median 6% above that of a method in VASP, and the static one 9%. In this cell, the program warned that the k-points may be too few for this response.", "electronic_dielectric_constant": 12.6, "static_dielectric_constant": 22.6, "mean_born_charges_e": {"Ge": 2.29, "Se": -2.01, "Te": -1.52}}, "run_times": ["r²SCAN+rVV10 relaxation, perturbation theory with a field and Allen–Feldman sums in our DFT code (100 atoms): 1,027 s on 16 vCPUs (AMD EPYC)."]}